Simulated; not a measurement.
{"formula": "NiCu3", "space_group": "P-6m2", "property": "optical response and colour of a metal", "method": {"name": "r²SCAN", "program": "dft", "known_error": "In our tests on 21 metals, its reflectance near 633 nm missed the measured one by 4 percentage points in the median, but by 19 to 28 in copper, TiN and AuAl₂, and in an earlier test by 38 in VN."}, "notes": ["The spectrum is that of independent particles, without local fields or spin–orbit coupling. The free electrons' damping isn't calculated, but taken as 0.1 eV. The transitions between bands are smeared by 0.1 eV, and their lifetimes, which would smooth peaks and dips, are left out.", "A reflectance is a flat surface's at normal incidence, and the colour is that of its mirror reflection in daylight. They and ε are means over polarisations. The film is free-standing and has that mean ε, and the sunlight is AM1.5G. The sphere is far smaller than the wavelength, and a value for a range is a mean over photon energy.", "r²SCAN puts the filled d bands of Cu too high, so any transitions from them begin too low, in a true metal by some tenths of an eV. These are the figures of the magnetic order that is given, and can change much with that order. The plasma energy and colour can be far off if the moments are false.", "The lowest plasmon is taken as the first energy at which ε₁ rises through zero with an ε₂ under 2, or under 5 if that zero is sharp. The strongest peak of energy loss can lie far higher. Over 8 eV ε₁ often grazes zero, so the plasmon can be many eV wide, and another zero could have counted. Its energy hasn't been tested against measurement."], "caution": "The crystal's structure or ground state is in some doubt; see the notes after the results.", "values": {"unscreened_plasma_energy_of_free_electrons_eV": 6.75, "least_unscreened_plasma_energy_over_polarisations_eV": 6.05, "polarisation_of_plasmon_and_onset": "across c", "lowest_plasmon_eV": 13.06, "interband_onset_eV": null, "reflectance_percent": {"450 nm": 60, "550 nm": 66, "633 nm": 68, "650 nm": 69}, "permittivity_at_633_nm": {"ε1": -12, "ε2": 17}, "interband_ε2": {"0.5 eV": 67, "0.75 eV": 37, "1 eV": 26, "1.25 eV": 21, "1.5 eV": 19, "2 eV": 16, "3 eV": 9.1, "5 eV": 5.4}, "plasmonic_quality_−ε1/ε2_at_633_nm": 0.72, "colour_CIELAB": {"L*": 85, "a*": 0, "b*": 5, "C*": 5}, "sunlight_absorbed_by_an_opaque_piece_percent": 28, "daylight_through_a_10_nm_film_percent": 27, "width_of_hyperbolic_range_eV": 0.0, "absorption_of_a_small_sphere_in_water_um2_per_um3": {"400 to 700 nm": 19, "700 to 1350 nm": 4.0}, "mean_interband_ε2_from_800_to_2500_nm": 31}, "structure": {"cell": {"a": 2.497, "c": 8.264}, "sites": [["Ni", "1a", 0, 0, 0], ["Cu", "1b", 0, 0, 0.5], ["Cu", "2h", "1/3", "2/3", 0.247]], "relaxed_in": "r²SCAN", "starting_structure": "a calculated one from the Alexandria database"}, "ground_state": {"method": "r²SCAN", "program": "dft", "energy_above_hull_meV_per_atom": 29, "magnetic_order": "antiferromagnetic", "kind_of_order_is_decided_in_this_method": false}, "notes_on_the_results": {"notes": ["The free electrons' plasma energy is 6.75 eV (7.1 across c and 6.0 along c). The plasmon is given for light polarised across c, where the crystal conducts best. That polarisation's ε₁ first rises through zero at 4.92 eV, but with an ε₂ of 4.5 that is too damped to count as a plasmon. With such a loss a zero counts only if its width is under a fifth of its energy, and this one's width is 1.22 eV. The lowest zero that is sharp, or has little loss, is the plasmon at 13.06 eV.", "Up to 8 eV, the mean ε₂ of the transitions between bands has a local peak of 7.1 at 5.2 eV. For light polarised across c, the ε₂ of the transitions between bands is already over 1 at 0.3 eV, the lowest energy that is looked at, so no onset is given. A clear window, in which it stays under 1 just above the plasmon, is looked for only where the plasmon lies under 5 eV.", "Between 0.5 and 5 eV, a small sphere of it in water absorbs with its most prominent peak at 4.50 eV, where its cross-section for each volume is 91 μm² per μm³ and ε is −2.2 + 4.8i for the polarisation that absorbs most. The sphere's plasmon needs ε₁ near −3.5 and a small ε₂.", "From 4.72 eV to 4.91 eV, ε₁ is negative for one polarisation and positive for another. But to count as hyperbolic it has to be larger in size than ε₂ in both, and no such range is 0.05 eV wide. Within that stretch it comes nearest at 4.81 eV, where ε is −0.79 + 4.3i across c and 0.70 + 4.0i along c.", "The remaining notes are on the crystal's structure and ground state.", "The magnetic order is undecided, since the lowest states are too close to rank with confidence. DFT often gives a metal weak moments that the real one lacks, so this one's may not be real."]}, "run_times": {"this_property": ["r²SCAN single point with independent-particle optics (8 atoms, 2,704 k-points, 40 empty bands, spin-polarised): 29 min on 16 vCPUs (AMD EPYC)."]}}